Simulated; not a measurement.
{"formula": "Al(TeO3)F", "space_group": "P2_1/c", "property": "electronic permittivity and Born charges", "method": {"name": "HSE06 perturbation theory, with the ions held, on the structure from r²SCAN", "program": "dft", "known_error": "In our tests of HSE06 on 19 crystals without moments, the electronic permittivity was typically 2% from the measured one, and at worst 35% too low."}, "notes": ["The indices and the reflectance, at normal incidence, hold well below the gap and above the vibrations, and the polarisability is by Clausius and Mossotti's relation. A single permittivity is a mean over directions, and the single index and the reflectance follow from the mean electronic permittivity. The principal indices are listed lowest first, and the birefringence is their spread.", "Tensors have x along a and y in the plane of a and b, and a Born tensor is that of the atom at its site's listed position, with a row for each direction of the field. An element's sites are numbered in the structure's order.", "The structure's stability wasn't tested in HSE06.", "The values leave out spin–orbit coupling.", "The remaining notes are on the crystal's structure and ground state.", "The gap in r²SCAN is typically 20 to 30% too narrow, by our tests.", "With spin–orbit coupling a gap in r²SCAN is usually too narrow, so it needn't be nearer the real one than the gap without."], "caution": "Some of these results are doubtful; see the notes after them.", "values": {"electronic_permittivity": 3.42, "refractive_index": 1.85, "principal_refractive_indices": [1.799, 1.827, 1.924], "birefringence": 0.125, "reflectance_below_the_gap": 0.089, "electronic_polarisability_Å3_per_formula_unit": 7.79, "electronic_permittivity_tensor": [[3.59, 0, -0.17], [0, 3.23, 0], [-0.17, 0, 3.45]], "born_charges_e": [{"site": "Al", "mean": 3.34, "tensor": [[3.24, 0.1, 0.15], [-0.26, 3.03, -0.05], [-0.15, 0.03, 3.76]]}, {"site": "Te", "mean": 3.95, "tensor": [[4.41, -0.63, -0.38], [-0.38, 3.71, -0.43], [-0.39, -0.39, 3.73]]}, {"site": "O1", "mean": -1.82, "tensor": [[-1.76, -0.57, -0.4], [-0.61, -1.58, 0.01], [-0.31, -0.19, -2.13]]}, {"site": "O2", "mean": -2.09, "tensor": [[-2.35, -0.77, 0.84], [-0.39, -1.6, 0.02], [1.15, 0.37, -2.31]]}, {"site": "O3", "mean": -2.04, "tensor": [[-2.31, 1.48, 0.05], [0.99, -2.19, -0.1], [-0.08, 0.07, -1.6]]}, {"site": "F", "mean": -1.35, "tensor": [[-1.22, 0, -0.25], [0.02, -1.37, 0.08], [-0.22, 0.04, -1.45]]}]}, "structure": {"cell": {"a": 5.051, "b": 4.874, "c": 12.365, "beta": 106.39}, "sites": [["Al", "4e", 0.1043, 0.2466, 0.0669], ["Te", "4e", 0.3225, 0.1925, 0.8316], ["O", "4e", 0.0752, 0.0758, 0.696], ["O", "4e", 0.1102, 0.0627, 0.9296], ["O", "4e", 0.4507, 0.1245, 0.1504], ["F", "4e", 0.226, 0.5596, 0.0105]], "relaxed_in": "r²SCAN", "starting_structure": "a guess, made by putting other elements into another crystal's structure, and relaxing or resizing it with learned potentials"}, "ground_state": {"method": "r²SCAN", "program": "dft", "energy_above_hull_meV_per_atom": 0, "magnetic_order": "none"}, "notes_on_the_results": {"notes": ["Those differ slightly, which adds to the error of any difference between the runs, and can by itself fail a check.", "The field's k-mesh was a little too coarse. So HSE06's response is corrected by two thirds of the change that r²SCAN shows from that mesh to a converged one, since HSE06's electronic permittivity changed by about that share in our tests. Uncorrected, the mean electronic permittivity is 3.38."]}, "run_times": {"this_property": ["HSE06 single point (24 atoms, 8 k-points): 15 s on 16 vCPUs (Intel Xeon).", "HSE06 DFPT permittivity and Born charges with their ground state (24 atoms, 8 k-points): 4.0 min on 16 vCPUs (AMD EPYC).", "r²SCAN DFPT permittivity and Born charges with their ground state (24 atoms, 8 k-points): 74 s on 16 vCPUs (Intel Xeon).", "r²SCAN DFPT permittivity and Born charges with their ground state (24 atoms, 32 k-points, further k-points of its own for the field's response): 16 s on 16 vCPUs (AMD EPYC).", "Together these used 93 vCPU-minutes."]}}